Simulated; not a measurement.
{"title": "Selective deposition: binding and first reactions of Si(OH)(OtBu)₃ [tris(tert-butoxy)(hydroxy)silane] on amorphous Si₃N₄ with 4.3 NH₂ and 4.3 NH per nm²", "notation": "A star marks what is bound to the surface. OH is hydroxo and OtBu is tert-butoxo.", "series": [{"series": "Selective deposition: Si(OH)(OtBu)₃ [tris(tert-butoxy)(hydroxy)silane] on each surface", "what_changes": "the surface"}, {"series": "Selective deposition: each precursor on amorphous Si₃N₄ with 4.3 NH₂ and 4.3 NH per nm²", "what_changes": "the precursor"}], "method": {"slab": "The slab was cut from a glass that learned NEP potentials quenched from the melt, and that r²SCAN+rVV10 relaxed to zero stress. Its lower part is held, and the cut bonds there are capped with H. The learned PET-MAD-S 1.6 annealed both the glass and the slab's top, and r²SCAN+rVV10 then chose among several forms. For this record DFT relaxed all but the 39 held atoms of the slab's 105 (Si₃₁N₄₆H₂₈), in a periodic cell of 10.73 by 10.87 Å at 87° (1.16 nm²) that is 32.5 Å high.", "dft": "Plane-wave PAW DFT, with a cutoff of 540 eV (around which the plane waves fade out), the Γ point alone, Gaussian smearing of 0.01 eV and a dipole correction. Each gas is one molecule in a box, at the same cutoff. Structures were converged on r²SCAN+rVV10's own forces, to 0.03 eV/Å unless a doubt says otherwise, by our optimiser, in which a learned potential only chooses the next point. Each energy is then a single point with a search for lower electronic states, magnetic ones included. The values in HSE06-D3(BJ), optB88-vdW, rev-vdW-DF2 and ωB97M-V are such single points on r²SCAN+rVV10's structures, and not those methods' own minima or saddles.", "search_for_poses": "Poses of the whole molecule were proposed by the learned potential PET-MAD-S 1.6.0 and another learned potential, from 240 starts and by brief heating. DFT relaxed 7 of the lowest. The bound state is the lowest that stayed whole, of those and of the reactions' own starts, and a lower one may exist.", "search_for_reactions": "The sorts of reaction were chosen by rule, from the molecule's groups and the face's sites. Each was searched with the potential PET-MAD (PET-MAD-S 1.6, learned from r²SCAN without spin), with D3(BJ) added, from many docked starts at a few sites of each kind and from the lowest poses, by climbing from half-made bonds and by driving them. A second search with a learned potential proposed further paths. DFT followed the likeliest paths of the likeliest sorts, going by their tops and by how firmly their products are held. A product is its own path's, and a lower one may lie at another site. A saddle has a negative curvature in DFT, and was followed down on both sides. No barrier was searched for between the gas, the bound state and a path's own start. A lower path, or another reaction altogether, may exist.", "warnings": "The optimiser's points go through the program's interface for dynamics, which can warn of a trajectory's energy whenever the search jumps to an unrelated structure. A real change of electronic state at a given structure shows against its single point, and is then listed as a doubt.", "states": "All of these are r²SCAN+rVV10's, unless a key names another method. An atom's number is its place in the cell, and a bonded neighbour is any atom within about 1.3 times the sum of the covalent radii, which at a saddle can be a mere contact. Energies count from the surface before the step, with any arriving gas far away. An imaginary wavenumber is from DFT's curvature along a direction that the optimiser's model gave, so its size is a lower limit. A slab's gap and edges are those of the whole thin slab at its k-points, surface states and underside included, so they aren't the material's own. Where a molecule has no bound empty level, its LUMO is a state of its box. The dipole is the whole cell's, and is positive where its positive end is on top. Lists of vibrations hold the other atoms still, and so can give a smaller imaginary one. Positions are those of the molecule and the atoms that hold it, with the vacuum along +z."}, "known_errors": ["This method's transition states missed our check against measurements: r²SCAN+rVV10 put 18 of 19, mostly of small molecules on silicon and metals, lower against the gas than experiments do, and was off by 0.38 eV on average (76% of their mean size, or 3.7 decades in a rate at 250 °C), and rev-vdW-DF2 by 0.30 eV (59%). A second check judged r²SCAN+rVV10's mean errors by pass marks that we fixed beforehand. Its measurements are mostly of small molecules, and its desorptions mostly of weakly bound ones, near 200 K. The 55 free-energy barriers to desorption from metals were 22% off, mostly too high, which passes, but is no better than guessing one value for all (rev-vdW-DF2 was 30% off, mostly too low, and misses). Without Au and Ag r²SCAN+rVV10's error is 32%, which would miss. The 31 on bare oxides and graphite were 18% off, which passes (rev-vdW-DF2 was 29% off, and misses). The 20 prefactors of desorption were 1.5 decades off, mostly too high, which only just passes, but is no better than guessing one value for all. The 16 free-energy barriers to a first reaction on metals were 26% off, mostly too low, which misses (rev-vdW-DF2 was 26% off, mostly too low, and misses). The 14 free-energy barriers to a layer's decomposition on metals were 51% off, mostly too high, which misses, and is no better than guessing one value for all (rev-vdW-DF2 was 50% off, and misses). The worst was four times too high, in a perfect layer that left its fragments no free site, and 3 more layers gave no value. The 10 chances that a precursor reacts at a collision were 4.2 decades off, too high in 8, which misses, and is no better than guessing one value for all (rev-vdW-DF2 was 4.0 decades off, too high in 8, and misses). About half of those references are our estimates from the dose that saturates a face, whereas the calculation is for its best site. The 12 chances that H₂ or CH₄ reacts at a collision with a metal were 1.6 decades off, too high in 12, which passes (rev-vdW-DF2 was 1.0 decades off, too high in 10, and passes). The 43 full layers' densities were 27% off, which misses. On metals the outcome was right for 42 of 43 molecules that react on heating, and 18 of 27 that leave whole, which misses. Another 5 of its slowest cases hadn't ended. No rate was checked for a precursor of Mo, Ru or Hf, on a native oxide, or for any precursor on a layer.", "In r²SCAN+rVV10, 39 bound states moved by 0.02 eV on average (1% of the binding), and by 0.2 eV at most. The tops of 34 fastest reactions moved by 0.11 eV (11% of the barrier): four were lower by 0.1 to 0.5 eV, and three were higher, the worst by 0.8 and 1.2 eV. Once a slower reaction's top fell by 0.5 eV, which made it the fastest. Both searches share their potentials and their rules for sites, so they can miss the same path.", "Outside the rates, energies are electronic ones, extrapolated to no smearing, with no zero-point, thermal or entropy terms and no spin–orbit coupling. They hold for this slab and coverage, and the slab's size wasn't varied for this case.", "The face is one ideal slab, without steps, defects or impurities other than any that its description names, and it carries one such molecule in each cell.", "These are calculated steps on ideal slabs, and no forecast of whether or where a film grows, even where the methods agree. A rule that we built on such steps called 22 of 50 published cases of selective deposition rightly (44%), where always saying “no selectivity” gets 25.", "The Si₃N₄ slab isn't in its lowest form. The values here count from the slab as it was prepared, unless they say otherwise."], "doubts": ["This is one patch of 1.2 nm² of one glass, whose sites differ from each other and from other patches'. Its top has tetrahedra that share an edge, which may be unusually reactive.", "Some of these results are doubtful; see the notes after them."], "binding": {"value": {"quantity": "adsorption energy, which is negative where it binds. With its sign turned it's the barrier to desorption, if none lies in the way of adsorption", "eV": {"r²SCAN+rVV10": -1.44, "HSE06-D3(BJ)": -1.58, "optB88-vdW": -1.69, "rev-vdW-DF2": -1.31, "ωB97M-V": -1.52}, "agreement": "The slab's 5 methods with dispersion agree on the sign, and span 0.38 eV, or 26% of r²SCAN+rVV10's value."}, "relaxed_poses_above_the_lowest_in_r²SCAN+rVV10_eV": "0.00, 0.01, 0.01, 0.02, 0.03, 0.04, 0.45. These are the relaxations' own energies, before any search for a lower magnetic state.", "held_by": "1 hydrogen bond between its H and the face's N and 1 hydrogen bond between its O and the face's H", "shortest_distances_Å": {"its H to the face's N": 1.81, "its O to the face's H": 2.13}, "its_most_stretched_bond": "O–H, by 4%", "states": {"the surface alone": {"bonded_neighbours_Å": {"N72": "H90 1.01, Si69 1.74, Si59 1.75", "H102": "N100 1.01"}, "bader_charges_e": {"N72": -1.96, "H102": 0.38}, "gap_eV": {"r²SCAN+rVV10": 3.77, "HSE06-D3(BJ)": 4.4}, "band_edges_from_the_vacuum_eV": {"r²SCAN+rVV10": {"highest_filled": -4.53, "lowest_empty": -0.76}, "HSE06-D3(BJ)": {"highest_filled": -5.15, "lowest_empty": -0.75}}, "dipole_e_Å": 0.48}, "the free molecule": {"bonded_neighbours_Å": {"Si106": "O127 1.62, O113 1.62, O141 1.62, O107 1.64", "H108": "O107 0.96", "O113": "C110 1.44, Si106 1.62"}, "bader_charges_e": {"Si106": 3.33, "H108": 0.59, "O113": -1.43}, "homo_lumo_gap_eV": {"r²SCAN+rVV10": 6.26, "HSE06-D3(BJ)": 6.79}}, "the bound molecule": {"bonded_neighbours_Å": {"N72": "H90 1.02, Si69 1.77, Si59 1.78", "H102": "N100 1.02", "Si106": "O107 1.63, O141 1.63, O113 1.63, O127 1.63", "H108": "O107 1.00", "O113": "C110 1.45, Si106 1.63"}, "bader_charges_e": {"N72": -1.94, "H102": 0.42, "Si106": 3.33, "H108": 0.64, "O113": -1.43, "sum over the atoms from the gas": -0.05}, "gap_eV": {"r²SCAN+rVV10": 3.86, "HSE06-D3(BJ)": 4.42}, "dipole_e_Å": 0.47}}, "vibrations": {"method": "r²SCAN+rVV10, harmonic, with imaginary wavenumbers written as negative", "moving_atoms": "C12H30NO4Si", "zero_point_energy_less_the_reactants_eV": 0.04, "wavenumbers_per_cm": [3501, 3391, 3127, 3116, 3114, 3112, 3110, 3107, 3106, 3105, 3104, 3102, 3100, 3097, 3096, 3093, 3092, 3092, 3090, 3089, 3078, 3031, 3029, 3026, 3022, 3019, 3017, 3016, 3011, 3009, 1514, 1512, 1507, 1494, 1491, 1489, 1488, 1487, 1484, 1480, 1479, 1475, 1474, 1472, 1468, 1459, 1458, 1457, 1409, 1408, 1406, 1383, 1382, 1380, 1379, 1376, 1376, 1265, 1264, 1260, 1256, 1255, 1250, 1216, 1205, 1198, 1196, 1133, 1059, 1058, 1052, 1047, 1046, 1044, 1037, 1034, 1025, 1012, 962, 954, 949, 926, 919, 917, 915, 915, 914, 910, 858, 833, 829, 811, 799, 712, 695, 676, 622, 593, 549, 513, 509, 484, 473, 465, 458, 431, 426, 401, 396, 368, 363, 357, 350, 344, 327, 325, 309, 306, 291, 284, 281, 275, 265, 259, 253, 229, 219, 214, 202, 146, 141, 120, 95, 90, 77, 71, 66, 62, 54, 49, 45, 36, 29, 20]}, "positions_Å": "Si59 10.64 8.55 12.36; Si69 12.86 9.35 12.84; N72 11.57 8.72 13.87; H90 11.73 7.86 14.38; N100 7.00 7.44 14.02; H102 7.56 7.44 14.86; Si106 8.87 9.77 16.53; O107 9.84 10.35 15.36; H108 10.47 9.76 14.88; C109 9.27 5.85 16.28; C110 9.41 7.07 17.19; C111 8.71 6.85 18.52; C112 10.88 7.40 17.40; O113 8.73 8.15 16.50; H114 9.74 4.98 16.75; H115 9.76 6.02 15.32; H116 8.22 5.62 16.10; H117 9.16 6.00 19.05; H118 8.81 7.74 19.15; H119 7.65 6.64 18.36; H120 11.00 8.25 18.08; H121 11.40 6.54 17.82; H122 11.36 7.65 16.45; C123 11.61 11.16 18.14; C124 10.13 11.36 18.45; C125 9.91 11.45 19.95; C126 9.59 12.61 17.76; O127 9.42 10.18 18.01; H128 12.01 10.32 18.70; H129 11.76 10.96 17.08; H130 12.18 12.06 18.41; H131 10.25 10.53 20.43; H132 8.85 11.57 20.17; H133 10.46 12.29 20.37; H134 10.12 13.49 18.12; H135 8.52 12.73 17.97; H136 9.72 12.55 16.68; C137 5.36 9.17 16.42; C138 6.15 10.39 16.88; C139 5.41 11.66 16.46; C140 6.34 10.36 18.39; O141 7.42 10.43 16.19; H142 5.16 9.23 15.35; H143 5.92 8.25 16.63; H144 4.40 9.12 16.94; H145 5.25 11.65 15.38; H146 4.44 11.70 16.95; H147 5.99 12.54 16.73; H148 6.90 11.23 18.73; H149 6.87 9.46 18.70; H150 5.36 10.37 18.88"}, "reactions": [{"sort": "scission of its O–H bond", "equation": "Si(OH)(OtBu)₃ → C₁₂H₂₇O₄Si* + H*, by O–H scission, opening one of the face's Si–N bonds", "reacting_bonds": {"where_the_path's_search_began": "with the molecule's H brought to an NH bonded to two Si, and its O to a Si atom bonded to four N and one Si, across the bond between those", "bonds_to_form": ["H108–N72", "O107–Si69"], "bonds_to_break": ["O107–H108", "N72–Si69"]}, "outcome": "Two saddles were found on the path. Another proposed path has a saddle 0.13 eV lower in r²SCAN+rVV10, but was passed over, as its product was poorer or its other stages higher or not found. The product has a lower form, which a learned potential found and DFT relaxed, and the way to it wasn't calculated. The reaction energy is that form's.", "doubts": ["Some of these results are doubtful; see the notes after them."], "values": [{"quantity": "barrier, from the bound molecule to the highest saddle", "eV": {"r²SCAN+rVV10": 0.91, "HSE06-D3(BJ)": 0.98, "optB88-vdW": 0.82, "rev-vdW-DF2": 0.85, "ωB97M-V": 0.92}, "agreement": "The slab's 5 methods with dispersion span 0.16 eV, or 18% of r²SCAN+rVV10's value."}, {"quantity": "energy of the highest saddle, from the reactants apart", "eV": {"r²SCAN+rVV10": -0.53, "HSE06-D3(BJ)": -0.6, "optB88-vdW": -0.87, "rev-vdW-DF2": -0.46, "ωB97M-V": -0.6}, "agreement": "The slab's 5 methods with dispersion agree on the sign, and span 0.41 eV, or 77% of r²SCAN+rVV10's value."}, {"quantity": "reaction energy with all the products on the surface, from the reactants apart", "eV": {"r²SCAN+rVV10": -1.85, "HSE06-D3(BJ)": -1.88, "optB88-vdW": -2.09, "rev-vdW-DF2": -1.64, "ωB97M-V": -1.95}, "agreement": "The slab's 5 methods with dispersion agree on the sign, and span 0.45 eV, or 24% of r²SCAN+rVV10's value."}], "notes": ["Where two minima follow each other on the path, the saddle between them wasn't located. They can differ in conformation or in bonding."], "states": [{"state": "the path's start", "is": "a minimum", "energy_eV": -1.09, "lengths_Å": {"H108–N72": 1.81, "O107–Si69": 3.27, "O107–H108": 0.99, "N72–Si69": 1.78}, "bonded_neighbours_Å": {"Si69": "N50 1.73, N70 1.73, N57 1.76, N72 1.78, Si59 2.41", "N72": "H90 1.02, Si69 1.78, Si59 1.78", "O107": "H108 0.99, Si106 1.62", "H108": "O107 0.99"}, "bader_charges_e": {"Si69": 3.18, "N72": -1.95, "O107": -1.5, "H108": 0.63, "sum over the atoms from the gas": -0.06}, "gap_eV": {"r²SCAN+rVV10": 3.83, "HSE06-D3(BJ)": 4.5}, "dipole_e_Å": 0.35}, {"state": "saddle 1", "is": "a saddle", "energy_eV": -0.53, "lengths_Å": {"H108–N72": 1.04, "O107–Si69": 2.93, "O107–H108": 1.91, "N72–Si69": 1.84}, "angles_deg": {"O107–H108–N72": 129, "Si69–N72–H108": 108, "H108–O107–Si69": 54, "N72–Si69–O107": 64}, "imaginary_wavenumber_per_cm": 45, "bonded_neighbours_Å": {"Si69": "N70 1.73, N50 1.73, N57 1.74, N72 1.84, Si59 2.50", "N72": "H90 1.02, H108 1.04, Si69 1.84, Si59 1.85", "O107": "Si106 1.57", "H108": "N72 1.04"}, "bader_charges_e": {"Si69": 3.18, "N72": -1.74, "O107": -1.59, "H108": 0.51, "sum over the atoms from the gas": -0.34}, "gap_eV": {"r²SCAN+rVV10": 3.99, "HSE06-D3(BJ)": 4.85}, "dipole_e_Å": -0.14}, {"state": "intermediate 1", "is": "a minimum", "energy_eV": -1.57, "lengths_Å": {"H108–N72": 1.03, "O107–Si69": 1.74, "O107–H108": 2.67, "N72–Si69": 1.95}}, {"state": "intermediate 2", "is": "a minimum", "energy_eV": -1.63, "lengths_Å": {"H108–N72": 1.03, "O107–Si69": 1.76, "O107–H108": 2.67, "N72–Si69": 1.94}, "bonded_neighbours_Å": {"Si69": "O107 1.76, N57 1.80, N70 1.81, N50 1.88, N72 1.94", "N72": "H90 1.02, H108 1.03, Si59 1.80, Si69 1.94", "O107": "Si106 1.60, Si69 1.76", "H108": "N72 1.03"}, "bader_charges_e": {"Si69": 3.21, "N72": -1.67, "O107": -1.67, "H108": 0.44, "sum over the atoms from the gas": -0.43}, "gap_eV": {"r²SCAN+rVV10": 3.54, "HSE06-D3(BJ)": 4.1}, "dipole_e_Å": 0.65}, {"state": "saddle 2", "is": "a saddle", "energy_eV": -1.38, "lengths_Å": {"H108–N72": 1.02, "O107–Si69": 1.68, "O107–H108": 2.92, "N72–Si69": 2.59}, "angles_deg": {"O107–H108–N72": 69, "Si69–N72–H108": 111, "H108–O107–Si69": 80, "N72–Si69–O107": 76}, "imaginary_wavenumber_per_cm": 123, "bonded_neighbours_Å": {"Si69": "O107 1.68, N50 1.77, N70 1.79, N57 1.79", "N72": "H90 1.01, H108 1.02, Si59 1.71", "O107": "Si106 1.60, Si69 1.68", "H108": "N72 1.02"}, "bader_charges_e": {"Si69": 3.19, "N72": -1.61, "O107": -1.69, "H108": 0.43, "sum over the atoms from the gas": -0.44}, "gap_eV": {"r²SCAN+rVV10": 3.63, "HSE06-D3(BJ)": 4.17}, "dipole_e_Å": 0.67}, {"state": "the path's end", "is": "a minimum", "energy_eV": -1.69, "lengths_Å": {"H108–N72": 1.01, "O107–Si69": 1.66, "O107–H108": 2.04, "N72–Si69": 3.3}, "bonded_neighbours_Å": {"Si69": "O107 1.66, N50 1.73, N70 1.75, N57 1.77", "N72": "H108 1.01, H90 1.01, Si59 1.74", "O107": "Si106 1.62, Si69 1.66", "H108": "N72 1.01"}, "bader_charges_e": {"Si69": 3.23, "N72": -1.55, "O107": -1.69, "H108": 0.4, "sum over the atoms from the gas": -0.47}, "gap_eV": {"r²SCAN+rVV10": 3.73, "HSE06-D3(BJ)": 4.29}, "dipole_e_Å": 0.62}, {"state": "the settled product", "bonded_neighbours_Å": {"Si69": "O107 1.66, N50 1.73, N70 1.75, N57 1.78", "N72": "H108 1.01, H90 1.01, Si59 1.72", "O107": "Si106 1.62, Si69 1.66", "H108": "N72 1.01"}, "bader_charges_e": {"Si69": 3.22, "N72": -1.61, "O107": -1.69, "H108": 0.41}, "gap_eV": {"r²SCAN+rVV10": 3.68, "HSE06-D3(BJ)": 4.25}, "dipole_e_Å": 0.61}], "vibrations_at_its_top": {"method": "r²SCAN+rVV10, harmonic, with imaginary wavenumbers written as negative", "moving_atoms": "C12H30NO4Si", "zero_point_energy_less_the_reactants_eV": 0.01, "wavenumbers_per_cm": [3486, 3206, 3147, 3113, 3111, 3103, 3102, 3100, 3099, 3098, 3097, 3095, 3094, 3092, 3084, 3082, 3081, 3080, 3074, 3073, 3072, 3020, 3018, 3016, 3007, 3005, 3002, 3000, 2998, 2995, 1560, 1511, 1508, 1506, 1489, 1489, 1487, 1486, 1484, 1482, 1480, 1476, 1474, 1471, 1469, 1468, 1456, 1454, 1454, 1401, 1399, 1398, 1374, 1373, 1372, 1368, 1366, 1364, 1266, 1259, 1257, 1255, 1252, 1247, 1245, 1223, 1207, 1205, 1083, 1054, 1052, 1049, 1049, 1046, 1043, 1028, 1010, 1004, 958, 956, 949, 944, 921, 914, 912, 909, 908, 906, 825, 821, 812, 795, 750, 709, 700, 675, 648, 634, 523, 518, 487, 479, 474, 461, 436, 429, 424, 407, 386, 373, 365, 355, 344, 325, 324, 311, 294, 293, 288, 285, 280, 277, 255, 250, 245, 228, 227, 220, 202, 163, 148, 115, 86, 85, 69, 59, 56, 50, 45, 43, 34, 28, 27, -7]}, "positions_Å": {"saddle 1": "N50 0.95 9.72 11.67; N57 3.02 8.00 12.09; Si59 -0.13 8.56 12.33; Si69 2.20 9.35 12.81; N70 2.93 10.82 13.33; N72 0.87 8.66 13.88; H90 0.57 9.31 14.60; Si106 2.68 7.17 16.43; O107 3.06 7.53 14.95; H108 1.26 7.84 14.39; C109 3.61 3.37 16.61; C110 3.98 4.79 17.01; C111 4.38 4.85 18.48; C112 5.11 5.31 16.13; O113 2.79 5.57 16.84; H114 4.45 2.69 16.77; H115 3.32 3.34 15.55; H116 2.76 3.03 17.20; H117 5.28 4.24 18.66; H118 4.58 5.88 18.77; H119 3.57 4.46 19.11; H120 5.39 6.33 16.41; H121 6.00 4.67 16.24; H122 4.80 5.32 15.08; C123 2.90 10.25 17.16; C124 4.02 9.30 17.57; C125 5.18 9.40 16.58; C126 4.49 9.61 18.99; O127 3.55 7.94 17.61; H128 2.60 10.06 16.13; H129 2.03 10.11 17.81; H130 3.24 11.28 17.24; H131 4.83 9.08 15.60; H132 6.00 8.75 16.90; H133 5.55 10.43 16.52; H134 4.90 10.62 19.05; H135 5.26 8.90 19.29; H136 3.66 9.52 19.69; C137 -0.46 5.70 16.96; C138 0.04 7.05 17.47; C139 -1.08 8.09 17.38; C140 0.55 6.94 18.90; O141 1.06 7.52 16.60; H142 -0.78 5.79 15.92; H143 0.34 4.96 17.01; H144 -1.31 5.35 17.55; H145 -1.40 8.20 16.34; H146 -1.95 7.79 17.97; H147 -0.73 9.06 17.73; H148 0.93 7.91 19.24; H149 1.36 6.21 18.96; H150 -0.25 6.63 19.57", "the settled product": "N50 0.85 9.70 12.26; N57 3.03 8.03 12.14; Si59 -0.26 8.44 12.64; Si69 2.33 9.37 13.09; N70 3.03 10.97 13.29; N72 -0.31 7.85 14.26; H90 0.25 7.02 14.41; Si106 2.37 9.29 16.20; O107 2.36 8.83 14.65; H108 -0.21 8.49 15.04; C109 1.88 6.19 17.06; C110 3.28 6.80 17.12; C111 3.96 6.43 18.43; C112 4.14 6.36 15.94; O113 3.20 8.24 17.12; H114 1.94 5.10 17.07; H115 1.36 6.50 16.16; H116 1.30 6.51 17.92; H117 4.09 5.35 18.50; H118 4.94 6.91 18.49; H119 3.36 6.77 19.28; H120 5.16 6.74 16.08; H121 4.18 5.27 15.87; H122 3.76 6.77 15.00; C123 4.41 12.66 16.54; C124 4.37 11.17 16.85; C125 5.38 10.43 15.98; C126 4.63 10.91 18.33; O127 3.02 10.75 16.54; H128 4.20 12.83 15.48; H129 3.67 13.19 17.13; H130 5.40 13.06 16.78; H131 5.17 10.64 14.93; H132 5.33 9.35 16.14; H133 6.39 10.77 16.20; H134 5.63 11.25 18.60; H135 4.55 9.85 18.55; H136 3.91 11.46 18.94; C137 -1.21 8.98 17.78; C138 0.07 9.81 17.76; C139 -0.25 11.29 17.63; C140 0.90 9.55 19.02; O141 0.78 9.39 16.58; H142 -1.83 9.24 18.64; H143 -1.78 9.16 16.87; H144 -0.97 7.92 17.83; H145 -0.84 11.46 16.72; H146 -0.84 11.63 18.49; H147 0.67 11.88 17.57; H148 1.83 10.11 18.99; H149 1.14 8.49 19.11; H150 0.33 9.85 19.90"}, "notes_on_the_results": {"doubts": ["In saddle 1 the molecule comes within 2.6 Å of its periodic image, so the values are those of a crowded layer."]}}, {"sort": "condensation of its O–H with the face's N–H group", "equation": "NH₂* + Si(OH)(OtBu)₃ → C₁₂H₂₇O₄Si* + NH₃", "reacting_bonds": {"where_the_path's_search_began": "in place of an NH₂ bonded to one Si, with the molecule's hydrogen going straight to the NH₂", "bonds_to_form": ["H108–N100", "Si64–O107"], "bonds_to_break": ["O107–H108"], "bonds_free_to_break_or_stay": ["Si64–N100"]}, "outcome": "One saddle was found on the path. The product has a lower form, which a learned potential found and DFT relaxed, and the way to it wasn't calculated.", "doubts": ["Some of these results are doubtful; see the notes after them."], "values": [{"quantity": "barrier, from the bound molecule to the highest saddle", "eV": {"r²SCAN+rVV10": 1.16, "HSE06-D3(BJ)": 1.25, "optB88-vdW": 1.12, "rev-vdW-DF2": 1.12, "ωB97M-V": 1.13}, "agreement": "The slab's 5 methods with dispersion span 0.13 eV, or 11% of r²SCAN+rVV10's value."}, {"quantity": "energy of the highest saddle, from the reactants apart", "eV": {"r²SCAN+rVV10": -0.28, "HSE06-D3(BJ)": -0.33, "optB88-vdW": -0.56, "rev-vdW-DF2": -0.19, "ωB97M-V": -0.38}, "agreement": "The slab's 5 methods with dispersion agree on the sign, and span 0.37 eV, or 132% of r²SCAN+rVV10's value."}, {"quantity": "energy of the path's last minimum, from the reactants apart. It lies near or above the products apart, and no barrier between the two is known", "eV": {"r²SCAN+rVV10": -1.53, "HSE06-D3(BJ)": -1.65, "optB88-vdW": -1.81, "rev-vdW-DF2": -1.31, "ωB97M-V": -1.74}, "agreement": "The slab's 5 methods with dispersion agree on the sign, and span 0.50 eV, or 33% of r²SCAN+rVV10's value."}, {"quantity": "reaction energy with the by-product in the gas, from the reactants apart", "eV": {"r²SCAN+rVV10": -1.51, "HSE06-D3(BJ)": -1.66, "optB88-vdW": -1.77, "rev-vdW-DF2": -1.35, "ωB97M-V": -1.7}, "agreement": "The slab's 5 methods with dispersion agree on the sign, and span 0.42 eV, or 28% of r²SCAN+rVV10's value."}, {"quantity": "the same, with the product in its settled form", "eV": {"r²SCAN+rVV10": -1.71, "HSE06-D3(BJ)": -1.87, "optB88-vdW": -1.98, "rev-vdW-DF2": -1.55, "ωB97M-V": -1.93}, "agreement": "The slab's 5 methods with dispersion agree on the sign, and span 0.43 eV, or 25% of r²SCAN+rVV10's value."}], "notes": ["Where two minima follow each other on the path, the saddle between them wasn't located. They can differ in conformation or in bonding."], "states": [{"state": "the saddle", "is": "a saddle", "energy_eV": -0.28, "lengths_Å": {"H108–N100": 1.02, "Si64–O107": 2.24, "O107–H108": 1.91, "Si64–N100": 1.88}, "angles_deg": {"O107–H108–N100": 114, "Si64–N100–H108": 103, "H108–O107–Si64": 68, "N100–Si64–O107": 75}, "imaginary_wavenumber_per_cm": 107, "bonded_neighbours_Å": {"Si64": "N65 1.69, N55 1.71, N43 1.76, N100 1.88, O107 2.24", "N100": "H101 1.02, H108 1.02, H102 1.03, Si64 1.88", "O107": "Si106 1.58, Si64 2.24", "H108": "N100 1.02"}, "bader_charges_e": {"Si64": 3.21, "N100": -1.4, "O107": -1.62, "H108": 0.48}, "gap_eV": {"r²SCAN+rVV10": 3.88, "HSE06-D3(BJ)": 4.55}, "dipole_e_Å": 0.33}, {"state": "the path's end", "is": "a minimum", "energy_eV": -1.53, "lengths_Å": {"H108–N100": 1.01, "Si64–O107": 1.64, "O107–H108": 3.23, "Si64–N100": 4.07}, "bonded_neighbours_Å": {"Si64": "O107 1.64, N65 1.69, N43 1.70, N55 1.71", "N100": "H101 1.01, H108 1.01, H102 1.02", "O107": "Si106 1.63, Si64 1.64", "H108": "N100 1.01"}, "bader_charges_e": {"Si64": 3.27, "N100": -1.12, "O107": -1.69, "H108": 0.36}, "gap_eV": {"r²SCAN+rVV10": 3.84, "HSE06-D3(BJ)": 4.42}, "dipole_e_Å": 0.5}, {"state": "the surface after the step", "is": "a minimum", "lengths_Å": {"Si64–O107": 1.64}, "bonded_neighbours_Å": {"Si64": "O107 1.64, N65 1.69, N43 1.70, N55 1.71", "O107": "Si106 1.63, Si64 1.64"}, "bader_charges_e": {"Si64": 3.27, "O107": -1.69}, "gap_eV": {"r²SCAN+rVV10": 3.88, "HSE06-D3(BJ)": 4.43}, "band_edges_from_the_vacuum_eV": {"r²SCAN+rVV10": {"highest_filled": -4.49, "lowest_empty": -0.62}, "HSE06-D3(BJ)": {"highest_filled": -5.12, "lowest_empty": -0.69}}, "dipole_e_Å": 0.53}, {"state": "the settled product", "bonded_neighbours_Å": {"Si64": "O107 1.65, N65 1.69, N43 1.69, N55 1.71", "O107": "Si106 1.63, Si64 1.65"}, "bader_charges_e": {"Si64": 3.27, "O107": -1.69}, "gap_eV": {"r²SCAN+rVV10": 3.88, "HSE06-D3(BJ)": 4.44}, "dipole_e_Å": 0.51}], "notes_on_the_results": {"doubts": ["Another proposed path, which might be lower, came to nothing in DFT. The path has a hump, at which no saddle was found.", "In the saddle the molecule comes within 2.7 Å of its periodic image, so the values are those of a crowded layer."]}}], "other_sorts_that_were_searched": [{"sort": "exchange of its OH with the face's N–H", "equation": "N–H* + Si(OH)(OtBu)₃ → N–Si(OtBu)₃* + H₂O", "outcome": "The potential ranked it behind those above, so DFT didn't follow it."}, {"sort": "exchange of its OtBu with the face's N–H", "equation": "N–H* + Si(OH)(OtBu)₃ → N–Si(OH)(OtBu)₂* + tBuOH", "outcome": "The potential ranked it behind those above, so DFT didn't follow it."}], "rates": {"about": "Rates are by transition-state theory, from each named method's energies on r²SCAN+rVV10's structures, with a value for each temperature. The spread is the range of the methods' logarithms. rev-vdW-DF2 and optB88-vdW are close kin, so their agreement shows little. Gases are ideal, with their translation, rigid rotation, symmetry number and spin. Calculated vibrations are r²SCAN+rVV10's harmonic ones, of the whole molecule and of the surface's light atoms that it engages. A small imaginary one counts as real, and any under 50 cm⁻¹ is raised to that. Estimated vibrations come from a rule of ours, which turns a gas's rigid motions into soft vibrations and is fitted to calculated ones, so their prefactors are only typical ones. On 919 calculated states, most of them outside that fit, it misses the free energy's thermal part by 12% on average (about 13-fold in a rate at 280 °C), and by far more with bulky ligands, so it's shifted to match a like calculated state where there is one. Every site is taken to cover 0.2 nm², to match the calculated one, to ignore its neighbours and to trap each molecule that strikes it while it's empty. Desorption follows from that by detailed balance. “At once” marks a constant over kT/h, about 10¹³ s⁻¹, where this theory fails and no spread is given. A reaction's rate is how fast an unreacted site is converted for good, if that were its only reaction. A product can fall back until its by-product leaves, or until a further step uses it up, which is assumed to take a second. Only the time that a site spends unreacted is counted, so a rate can exceed that step's. The rate includes the wait for a molecule, so it can't exceed the collisions, and methods that all reach that limit may still differ on the barrier. Tunnelling, other conformers and a weakly bound molecule's free gliding are left out, so the spread isn't the whole error. These are single steps on an ideal face, and not rates of growth.", "celsius": [150, 250, 350, 450], "gas_pressure_Pa": 10, "log10_collisions_with_a_site_per_second": [4.2, 4.2, 4.1, 4.1], "the_whole_molecule": {"vibrations": "calculated", "entropy_of_adsorption_J_per_mol_K_at_250_C_and_1_bar": -224, "desorption": {"log10_prefactor_per_second_at_250_C": 19.6, "arrhenius_activation_energy_eV_at_250_C": {"r²SCAN+rVV10": 1.35, "rev-vdW-DF2": 1.23, "optB88-vdW": 1.6, "HSE06-D3(BJ)": 1.49, "ωB97M-V": 1.43}, "log10_rate_constant_per_second": {"r²SCAN+rVV10": [3.5, 6.6, 8.7, 10.2], "rev-vdW-DF2": [5.0, 7.8, 9.7, 11.1], "optB88-vdW": [0.6, 4.2, 6.7, 8.4], "HSE06-D3(BJ)": [1.8, 5.3, 7.6, 9.2], "ωB97M-V": [2.6, 5.8, 8.1, 9.6], "spread": [4.4, 3.6, 3.0, 2.7]}}, "log10_share_of_sites_taken_if_it_did_not_react": {"r²SCAN+rVV10": [-0.1, -2.4, -4.6, -6.1], "rev-vdW-DF2": [-0.9, -3.7, -5.6, -7.0], "optB88-vdW": [0.0, -0.3, -2.6, -4.4], "HSE06-D3(BJ)": [0.0, -1.1, -3.4, -5.1], "ωB97M-V": [0.0, -1.7, -3.9, -5.5], "spread": [0.9, 3.4, 3.0, 2.6]}}, "reactions": [{"equation": "Si(OH)(OtBu)₃ → C₁₂H₂₇O₄Si* + H*, by O–H scission, opening one of the face's Si–N bonds", "note": "By r²SCAN+rVV10 at 250 °C its product mostly falls back, so its rate rests on the assumed further step, and would be higher if that is quicker.", "vibrations": "calculated", "over_its_transition_state_from_the_bound_molecule": {"log10_prefactor_per_second_at_250_C": 12.6, "arrhenius_activation_energy_eV_at_250_C": {"r²SCAN+rVV10": 0.9, "rev-vdW-DF2": 0.83, "optB88-vdW": 0.8, "HSE06-D3(BJ)": 0.96, "ωB97M-V": 0.9}, "log10_rate_constant_per_second": {"r²SCAN+rVV10": [2.0, 4.0, 5.4, 6.4], "rev-vdW-DF2": [2.7, 4.6, 5.9, 6.8], "optB88-vdW": [3.1, 4.9, 6.1, 7.0], "HSE06-D3(BJ)": [1.1, 3.3, 4.8, 5.9], "ωB97M-V": [1.9, 4.0, 5.3, 6.3], "spread": [2.0, 1.6, 1.3, 1.1]}}, "log10_reverse_rate_constant_per_second": {"r²SCAN+rVV10": [-2.0, 0.9, 2.8, 4.3], "rev-vdW-DF2": [-0.3, 2.3, 4.0, 5.3], "optB88-vdW": [-0.9, 1.8, 3.6, 4.9], "HSE06-D3(BJ)": [-1.6, 1.2, 3.1, 4.5], "ωB97M-V": [-2.4, 0.5, 2.6, 4.0], "spread": [2.1, 1.8, 1.4, 1.3]}, "log10_rate_of_first_reaching_its_product_per_site_per_second": {"r²SCAN+rVV10": [1.9, 1.5, 0.8, 0.3], "rev-vdW-DF2": [1.8, 0.9, 0.3, -0.2], "optB88-vdW": [3.0, 4.0, 3.5, 2.7], "HSE06-D3(BJ)": [1.1, 2.2, 1.4, 0.8], "ωB97M-V": [1.9, 2.2, 1.4, 0.8], "spread": [1.9, 3.1, 3.2, 2.9]}, "log10_rate_per_site_per_second_if_it_were_the_only_reaction": {"r²SCAN+rVV10": [1.9, 0.6, -2.0, -4.0], "rev-vdW-DF2": [1.6, -1.4, -3.7, -5.4], "optB88-vdW": [3.0, 2.8, 0.0, -2.2], "HSE06-D3(BJ)": [1.1, 1.0, -1.7, -3.7], "ωB97M-V": [1.9, 1.6, -1.2, -3.2], "spread": [1.9, 4.2, 3.7, 3.2]}}, {"equation": "NH₂* + Si(OH)(OtBu)₃ → C₁₂H₂₇O₄Si* + NH₃", "vibrations": "calculated and estimated", "over_its_transition_state_from_the_bound_molecule": {"log10_prefactor_per_second_at_250_C": 11.1, "arrhenius_activation_energy_eV_at_250_C": {"r²SCAN+rVV10": 1.2, "rev-vdW-DF2": 1.17, "optB88-vdW": 1.17, "HSE06-D3(BJ)": 1.29, "ωB97M-V": 1.18}, "log10_rate_constant_per_second": {"r²SCAN+rVV10": [-3.2, -0.5, 1.4, 2.7], "rev-vdW-DF2": [-2.7, -0.1, 1.7, 3.0], "optB88-vdW": [-2.8, -0.2, 1.7, 3.0], "HSE06-D3(BJ)": [-4.3, -1.3, 0.7, 2.1], "ωB97M-V": [-2.9, -0.2, 1.6, 2.9], "spread": [1.6, 1.2, 1.0, 0.9]}}, "log10_reverse_rate_constant_per_second": {"r²SCAN+rVV10": [-2.3, 0.6, 2.6, 4.1], "rev-vdW-DF2": [-0.8, 1.9, 3.7, 5.0], "optB88-vdW": [-2.3, 0.7, 2.7, 4.1], "HSE06-D3(BJ)": [-3.2, -0.1, 2.0, 3.6], "ωB97M-V": [-3.6, -0.4, 1.7, 3.3], "spread": [2.8, 2.3, 2.0, 1.7]}, "desorption_of_its_by_product": "at once", "log10_chance_that_a_colliding_molecule_reacts_before_it_leaves": {"r²SCAN+rVV10": [-6.7, -7.1, -7.3, -7.4], "rev-vdW-DF2": [-7.8, -7.9, -8.0, -8.1], "optB88-vdW": [-3.4, -4.4, -5.0, -5.5], "HSE06-D3(BJ)": [-6.1, -6.6, -6.9, -7.1], "ωB97M-V": [-5.5, -6.1, -6.5, -6.7], "spread": [4.4, 3.5, 3.0, 2.6]}, "log10_rate_per_site_per_second_if_it_were_the_only_reaction": {"r²SCAN+rVV10": [-3.3, -2.9, -3.2, -3.3], "rev-vdW-DF2": [-3.6, -3.8, -3.9, -4.0], "optB88-vdW": [-2.8, -0.5, -0.9, -1.4], "HSE06-D3(BJ)": [-4.3, -2.5, -2.8, -3.0], "ωB97M-V": [-3.0, -2.0, -2.4, -2.7], "spread": [1.5, 3.3, 3.0, 2.6]}}]}, "notes_on_the_results": {"doubts": ["The bound molecule comes within 2.7 Å of its periodic image, so its energy includes that contact."]}, "run_times": ["placing of the adsorbate's starts, by geometry alone: 9 s on 4 vCPUs (AMD EPYC).", "relaxations with a learned potential, and not DFT, 2 runs (150 atoms): 2 to 66 s each on one shared H100.", "anneals by molecular dynamics, and relaxations with a learned potential, and not DFT, 3 runs (146 to 150 atoms): 40 to 55 s each on one shared H100.", "search for poses with the learned potential PET-MAD-S 1.6.0 and D3 (150 atoms): 2,072 s on 16 vCPUs (AMD EPYC).", "r²SCAN+rVV10 relaxation, with the learned potential PET-MAD choosing the steps, 14 runs (105 to 150 atoms): 35 to 179 s each on 16 vCPUs (AMD EPYC, Intel Xeon).", "r²SCAN+rVV10 single point, with a search for lower electronic states, 18 runs (105 to 150 atoms): 45 to 197 s each on 16 vCPUs (AMD EPYC, Intel Xeon).", "r²SCAN+rVV10 relaxation of a molecule in the DFT code, with the learned potential PET-MAD choosing the steps (45 atoms): 44 s on 16 vCPUs (AMD EPYC).", "r²SCAN+rVV10 single point of a molecule in the DFT code, with a search for lower electronic states (45 atoms): 35 s on 16 vCPUs (AMD EPYC).", "search for the step's paths with the learned potential PET-MAD and D3(BJ), 4 runs (150 atoms): 7,487 to 11,231 s each on 16 vCPUs (AMD EPYC).", "first guesses at the step's saddles with the learned potential PET-MAD and D3(BJ), 4 runs (150 atoms): 548 to 902 s each on 16 vCPUs (AMD EPYC).", "searches for saddles and their ends with a learned potential, and not DFT, 12 runs (150 atoms): 18 to 389 s each on one shared H100.", "turning groups about their bonds, with no energies, 4 runs: 4 to 5 s each on 4 vCPUs (AMD EPYC).", "checks of the proposed structures with the learned potential PET-MAD and D3(BJ), 4 runs (150 atoms): 367 to 631 s each on 8 vCPUs (AMD EPYC).", "r²SCAN+rVV10 search for saddles and their ends in the DFT code, with the learned potential PET-MAD choosing the steps, 2 runs (150 atoms): 1,810 to 3,482 s each on 32 vCPUs (AMD EPYC, Intel Xeon).", "rev-vdW-DF2 single point, with a search for lower electronic states, 4 runs (105 to 150 atoms): 30 to 209 s each on 16 vCPUs (AMD EPYC, Intel Xeon).", "optB88-vdW single point, with a search for lower electronic states, 4 runs (105 to 150 atoms): 34 to 146 s each on 16 vCPUs (AMD EPYC, Intel Xeon).", "HSE06-D3(BJ) single point, with a search for lower electronic states, 3 runs (146 to 150 atoms): 215 to 231 s each on 16 vCPUs (AMD EPYC).", "ωB97M-V single point, with a search for lower electronic states, 3 runs (146 to 150 atoms): 674 to 1,257 s each on 16 vCPUs (Intel Xeon).", "rev-vdW-DF2 single point of a molecule in the DFT code, with a search for lower electronic states (45 atoms): 49 s on 16 vCPUs (Intel Xeon).", "optB88-vdW single point of a molecule in the DFT code, with a search for lower electronic states (45 atoms): 41 s on 16 vCPUs (Intel Xeon).", "HSE06-D3(BJ) single point of a molecule in the DFT code, with a search for lower electronic states (45 atoms): 77 s on 16 vCPUs (AMD EPYC).", "ωB97M-V single point of a molecule in the DFT code, with a search for lower electronic states (45 atoms): 485 s on 16 vCPUs (Intel Xeon).", "HSE06-D3(BJ) single point, with a search for lower electronic states (105 atoms): 18 s on one H200.", "ωB97M-V single point, with a search for lower electronic states (105 atoms): 25 s on one H200.", "rev-vdW-DF2 single points on 5 structures in the DFT code, with a search for lower electronic states, 2 runs (150 atoms): 334 to 1,176 s each on 16 vCPUs (AMD EPYC, Intel Xeon).", "optB88-vdW single points on 5 structures in the DFT code, with a search for lower electronic states, 2 runs (150 atoms): 295 to 502 s each on 16 vCPUs (Intel Xeon).", "HSE06-D3(BJ) single points on 5 structures in the DFT code, with a search for lower electronic states, 2 runs (150 atoms): 1,643 to 3,129 s each on 16 vCPUs (Intel Xeon).", "ωB97M-V single points on 5 structures in the DFT code, with a search for lower electronic states, 2 runs (150 atoms): 2,737 to 7,303 s each on 16 vCPUs (AMD EPYC, Intel Xeon).", "r²SCAN+rVV10 search for saddles and their ends in the DFT code, with the learned potential PET-MAD choosing the steps (150 atoms): 335 s on 16 vCPUs (AMD EPYC).", "r²SCAN+rVV10 relaxation of a molecule in the DFT code, with the learned potential PET-MAD choosing the steps (4 atoms): 39 s on 8 vCPUs (Intel Xeon).", "r²SCAN+rVV10 single point of a molecule in the DFT code, with a search for lower electronic states (4 atoms): 16 s on 8 vCPUs (AMD EPYC).", "rev-vdW-DF2 single point of a molecule in the DFT code, with a search for lower electronic states (4 atoms): 14 s on 8 vCPUs (AMD EPYC).", "optB88-vdW single point of a molecule in the DFT code, with a search for lower electronic states (4 atoms): 14 s on 8 vCPUs (AMD EPYC).", "HSE06-D3(BJ) single point of a molecule in the DFT code, with a search for lower electronic states (4 atoms): 15 s on 8 vCPUs (AMD EPYC).", "ωB97M-V single point of a molecule in the DFT code, with a search for lower electronic states (4 atoms): 37 s on 8 vCPUs (AMD EPYC).", "r²SCAN+rVV10 force constants by finite differences in the DFT code, 22 runs (45 to 150 atoms): 230 to 2,498 s each on 16 vCPUs (AMD EPYC, Intel Xeon)."]}